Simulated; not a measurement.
{"material": "amorphous Y₅₂Hf₄₈ oxide", "family": "amorphous high-κ oxides", "design": {"base": "Hf", "second": "Y", "second_percent": 52, "third": null, "third_percent": 0, "fourth": null, "fourth_percent": 0, "nitrogen": 0}, "nominal_atomic_percent": {"Hf": 17.52, "O": 63.5, "Y": 18.98}, "method": "One cell of this glass, which learned potentials quenched from the melt and DFT then relaxed. One cell's values scatter about the glass's. Springs kept the hot anions from pairing. So fast a quench leaves more disorder than a real glass has, and the composition may really crystallise or unmix. VASP then calculated the cells in r²SCAN+rVV10 at one k-point, without spin. A cell counts as relaxed if no force is over 0.15 eV/Å. A learned potential proposes how the ions follow a strain or a field, and directions in which it slides are pinned. That can leave one cell's modulus a fifth too high. The moduli are Voigt's averages, an upper bound. Neighbours are counted within 1.32 times the cation's usual distance to its three nearest anions, and their means are over the cations. The mean bond length averages each kind of bond's median. The formation energy is from the elements' crystals and molecules, whose runs had their own cutoff and k-meshes, with no correction. The electrons' responses are plain r²SCAN's. The spectrum is of independent electrons on a finer mesh, with the empty bands raised by HSE06's shift. Tauc's line is fitted where α is 30,000 to 200,000 per cm, and no gap is given where it ends well below the cells' lowest transitions. The index is at 633 nm, from ε∞ in a finite field, with that spectrum's dispersion.", "check_against_measurements": {"summary": "Against measurements on dense films and bulk glasses of oxides and oxynitrides, this method's mean error, and its root-mean-square error in a change, were: density 1% low and 5% (45 cases); Young's modulus 18% low and 21% (29 cases); index 1% high and 3% (34 cases); dielectric constant κ 3% low and 37% (76 cases); Tauc gap 13% low and 23% (31 cases, and 1 with no value). Over amorphous materials of all sorts, they were 1% high and 2% for 50 bond lengths, and 1% high and 13% for 53 coordination numbers. No formation energy or thermal conductivity was compared.", "properties": {"density": {"bar": "met", "least_change_taken_as_resolved": "12%"}, "Young's modulus": {"bar": "missed, with an error in a change of 21% (23% among films), against a bar of 11% and 64% for predicting no change", "least_change_taken_as_resolved": "26%"}, "refractive index": {"bar": "missed, with an error in a change of 4.1% among films, against a bar of 3.5% and 19% for predicting no change", "least_change_taken_as_resolved": "7%"}, "dielectric constant κ": {"bar": "missed, with an error in a change of 37% (45% among films), against a bar of 15% and 90% for predicting no change", "least_change_taken_as_resolved": "57%"}, "Tauc gap": {"bar": "missed, with an error in a change of 23%, against a bar of 9% and 39% for predicting no change", "least_change_taken_as_resolved": "26%"}, "mean bond length": {"bar": "missed, with an error in a change of 2.7% among films, against a bar of 2% and 22% for predicting no change", "least_change_taken_as_resolved": "4%"}, "mean coordination number": {"bar": "missed, with an error in a change of 13% (15% among films), against a bar of 10% and 69% for predicting no change", "least_change_taken_as_resolved": "17%"}}}, "atoms_in_the_cell": {"Hf": 17, "O": 61, "Y": 18}, "density_g_per_cm3": 7.231, "youngs_modulus_gpa": 108.502, "mean_coordination": 6.343, "mean_bond_length_angstrom": 2.208, "formation_energy_ev_per_atom": -3.768, "static_dielectric_constant": 19.359, "refractive_index": 2.035, "tauc_gap_ev": 5.415, "bulk_modulus_gpa": 106.57, "shear_modulus_gpa": 40.781, "electronic_dielectric_constant": 4.021, "hse06_gap_between_levels_at_gamma_ev": 5.198, "failures": [], "structure_from_the_learned_potential": {"cubic_cell_side_angstrom": 10.957, "positions_angstrom": {"Hf": [[5.031, 3.676, 2.458], [6.634, 8.174, 8.829], [8.72, 5.365, 8.146], [0.136, 8.126, 1.186], [6.53, 2.505, 8.816], [1.74, 9.469, 3.649], [4.331, 5.571, 8.13], [3.496, 9.323, 6.494], [8.077, 6.298, 2.31], [1.662, 6.495, 5.398], [8.651, 3.068, 2.798], [7.038, 0.085, 0.849], [7.07, 9.094, 5.872], [6.506, 4.157, 5.526], [0.679, 0.749, 6.225], [3.698, 2.0, 6.94], [1.293, 10.655, 9.266]], "O": [[8.55, 8.397, 4.832], [0.57, 8.859, 10.298], [10.097, 10.888, 5.147], [1.82, 10.129, 5.622], [1.107, 7.561, 7.124], [1.982, 8.1, 2.052], [6.676, 9.835, 9.873], [7.816, 1.214, 7.976], [2.927, 3.14, 2.034], [5.294, 4.165, 9.245], [8.509, 1.117, 2.182], [10.56, 5.257, 8.905], [9.309, 7.868, 2.124], [0.457, 7.934, 4.497], [5.216, 1.689, 2.481], [7.868, 6.728, 9.278], [9.518, 4.989, 2.951], [4.506, 1.636, 8.83], [0.69, 6.264, 0.541], [2.803, 5.701, 9.507], [10.864, 10.273, 7.751], [4.347, 0.141, 6.102], [2.977, 9.487, 8.462], [5.654, 2.707, 6.743], [7.332, 10.91, 5.272], [1.195, 3.393, 10.057], [10.46, 2.087, 7.111], [4.33, 6.618, 2.795], [3.644, 10.201, 3.227], [5.974, 5.684, 6.799], [5.199, 6.936, 9.416], [8.63, 5.523, 0.557], [7.276, 5.705, 4.291], [4.954, 10.343, 0.8], [3.055, 8.09, 4.895], [6.82, 10.047, 2.624], [7.897, 3.9, 9.357], [8.832, 10.365, 0.321], [9.31, 6.614, 6.723], [0.045, 9.816, 2.352], [2.063, 2.176, 5.543], [8.33, 4.023, 6.549], [4.475, 4.676, 0.774], [2.601, 0.447, 10.663], [4.827, 4.276, 4.353], [1.405, 0.857, 2.888], [5.636, 8.69, 4.519], [6.519, 1.584, 10.597], [9.964, 2.872, 4.399], [1.74, 5.296, 3.659], [6.963, 4.094, 1.948], [0.591, 4.915, 6.083], [2.003, 1.082, 7.879], [5.446, 8.676, 7.217], [10.48, 2.888, 1.679], [6.538, 7.127, 1.304], [8.176, 9.06, 7.623], [10.752, 0.742, 10.017], [7.283, 2.642, 4.339], [3.11, 3.726, 7.807], [3.387, 6.161, 6.448]], "Y": [[9.605, 5.174, 5.091], [10.462, 4.461, 0.131], [4.52, 10.639, 9.69], [10.273, 8.608, 6.331], [5.127, 8.573, 2.209], [3.261, 0.857, 1.754], [8.964, 9.857, 3.33], [2.648, 5.872, 1.786], [6.513, 5.384, 10.766], [4.883, 6.614, 4.844], [8.638, 1.707, 5.924], [5.53, 0.296, 4.122], [8.959, 10.705, 9.056], [1.144, 6.941, 9.167], [3.3, 3.42, 10.18], [1.205, 3.052, 3.599], [10.581, 0.779, 1.197], [0.871, 3.576, 7.862]]}}, "structure_relaxed_by_dft": {"cubic_cell_side_angstrom": 10.882, "positions_angstrom": {"Hf": [[4.959, 3.139, 2.229], [6.821, 8.216, 9.459], [8.734, 5.303, 8.09], [0.02, 7.903, 1.221], [6.708, 2.562, 8.326], [1.656, 9.341, 3.575], [4.373, 5.627, 8.019], [3.514, 8.974, 6.469], [7.949, 6.303, 2.328], [1.567, 6.539, 5.383], [8.769, 3.161, 2.504], [6.965, 0.648, 0.922], [6.864, 9.812, 6.519], [6.294, 4.166, 5.308], [0.69, 0.562, 6.291], [3.71, 1.935, 6.84], [1.334, 10.365, 9.292]], "O": [[8.076, 8.752, 5.352], [0.485, 8.675, 10.29], [10.049, 10.732, 5.157], [2.054, 10.099, 5.516], [0.84, 7.341, 7.13], [1.79, 7.821, 2.075], [5.94, 9.693, 10.612], [7.556, 0.842, 7.363], [2.795, 3.203, 1.706], [5.517, 4.15, 8.933], [8.638, 1.006, 2.487], [10.621, 5.146, 8.66], [9.081, 7.876, 2.189], [0.302, 7.889, 4.569], [4.2, 1.713, 3.463], [8.1, 6.606, 9.405], [9.55, 5.192, 2.998], [4.669, 1.796, 8.682], [0.548, 6.058, 0.449], [3.007, 5.665, 9.599], [10.848, 10.135, 7.741], [4.468, 0.045, 6.442], [2.818, 9.127, 8.389], [5.569, 2.641, 6.367], [7.116, 0.208, 4.873], [1.345, 3.312, 9.827], [10.317, 1.948, 7.117], [4.447, 6.876, 2.453], [3.552, 9.869, 2.74], [5.707, 5.664, 6.455], [5.445, 6.807, 9.276], [8.218, 4.699, 1.074], [7.058, 5.998, 4.07], [4.906, 1.437, 0.718], [2.916, 7.978, 4.637], [6.439, 10.07, 2.411], [8.145, 3.761, 9.362], [8.628, 10.493, 0.272], [9.061, 6.436, 6.53], [10.829, 9.608, 2.383], [1.967, 2.161, 5.706], [7.964, 3.822, 6.75], [4.741, 4.545, 0.772], [2.789, 10.633, 10.674], [4.924, 4.344, 3.869], [1.325, 0.761, 3.009], [5.313, 8.805, 5.343], [7.137, 1.337, 9.872], [10.159, 2.831, 4.216], [2.115, 5.284, 3.751], [6.868, 2.591, 1.762], [0.595, 4.785, 5.86], [2.14, 0.943, 7.956], [5.576, 9.089, 7.991], [10.493, 2.818, 1.495], [6.747, 7.186, 0.818], [8.158, 9.165, 8.132], [0.012, 0.73, 10.1], [7.719, 3.293, 4.237], [3.211, 3.832, 7.602], [3.369, 6.79, 6.662]], "Y": [[9.452, 4.892, 5.051], [10.452, 4.185, 10.716], [4.493, 10.619, 9.262], [9.95, 8.465, 6.447], [5.057, 8.63, 1.474], [3.007, 0.861, 1.664], [8.592, 9.786, 3.492], [2.761, 5.728, 1.753], [6.573, 5.18, 10.562], [4.861, 6.739, 4.55], [8.662, 1.679, 5.531], [5.1, 10.807, 4.137], [9.0, 0.2, 9.045], [1.287, 6.874, 9.157], [3.486, 3.375, 10.071], [1.403, 3.052, 3.717], [10.48, 0.621, 1.35], [0.979, 3.473, 7.635]]}}, "run_times": ["melt and quench on the learned potential PET-MAD-S 1.6 (with VASP's single points, to correct its pressure), 6 runs (96 to 104 atoms): 7,079 to 14,884 s each on 4 vCPUs (AMD EPYC).", "r²SCAN+rVV10 relaxation in VASP, 6 runs (96 to 104 atoms): 472 to 7,644 s each on 16 vCPUs (AMD EPYC, Intel Xeon).", "r²SCAN response to a field in VASP, 4 runs (96 to 104 atoms): 1,933 to 3,213 s each on 16 vCPUs (AMD EPYC).", "r²SCAN+rVV10 force constants in VASP, 4 runs (96 to 104 atoms): 607 to 1,058 s each on 16 vCPUs (AMD EPYC).", "r²SCAN+rVV10 elastic constants in VASP, 6 runs (96 to 104 atoms): 1,005 to 2,116 s each on 16 vCPUs (AMD EPYC).", "HSE06 levels in VASP, 4 runs (96 to 104 atoms): 305 to 1,297 s each on 16 vCPUs (AMD EPYC).", "r²SCAN optical spectrum in VASP, 4 runs (96 to 104 atoms): 846 to 1,387 s each on 16 vCPUs (AMD EPYC)."]}